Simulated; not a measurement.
{"formula": "MgO", "crystal": "MgO", "space_group": "Fm-3m", "property": "how much a point defect lowers the lattice thermal conductivity", "of": {"defect": "As on O's site", "site": "4b (0.5, 0.5, 0.5)", "charge": -1, "unpaired_electrons": 0, "guest's_distance_from_that_site_in_r²SCAN_Å": 0.0, "masses_amu": {"As": 74.9, "O": 16.0}, "1e20_per_cm3_as_percent_of_the_atoms": 0.092}, "series": ["Defects on O's site in MgO, at a charge of −1, as scatterers of heat", "As on O's site in MgO, at each charge, as a scatterer of heat", "As on O's site in different crystals, at a charge of −1, as a scatterer of heat"], "method": {"programs": "VASP 6.6.1 for the forces, phono3py 4.13 for three-phonon scattering and the Boltzmann equation, FourPhonon 1.3 for four-phonon scattering, and our own scripts for the sum over the three lowest branches, isotope scattering (by Tamura's formula), relaxations, force constants and T-matrix", "steps": ["The defect's spin and starting structure were taken from a separate search of ours in VASP, among several structures. By that search's energies in r²SCAN, set against HSE06's band edges, this is its stable charge for Fermi levels from 3.52 to 6.54 eV above the valence-band top, in a gap of 6.54 eV.", "It was relaxed in r²SCAN in supercells of 64 and 216 sites, and from r²SCAN's structure in HSE06 and in PBEsol in 64, each at that method's own lattice constants, in a uniform background charge. Since one k-point can distort a defect in the small supercell, r²SCAN relaxed it there with 4 symmetric ones, and the force that one alone then leaves was taken out of the other two methods' relaxations. Its distances and stretching constants are given for the large supercell in r²SCAN, and for the small one in the other two.", "In each of those, force constants were calculated for the guest and its first neighbours, and for any far-moved or spin-bearing atoms and their neighbours, by moves of ±0.02 Å, with symmetry used for equivalent atoms. In r²SCAN's small supercell that was done for the nearest 19 atoms, out to about the second neighbours, and every method takes the outer ones' part from there. HSE06 and PBEsol take the change from the small supercell to the large one from r²SCAN. Further out, to about 8 Å, the change in the force constants comes from the defect's strain and the pure crystal's third-order constants.", "Each phonon's rate of scattering is the T-matrix's, which holds to all orders for one defect in an endless crystal (after Mingo and others, 2010). It's averaged over the defect's orientations, multiplied by the concentration, and added to the phonon's other rates. A rate that is given for a frequency is a weighted mean over the phonons within about 12% of it, each scaled to it as the fourth power (or within about 20% and as the square, for the pure crystal's). So near a sharp resonance it can be far from the rate at that very frequency. Mass and bonds interfere, so their separate parts don't add up to the whole. A resonance here is a frequency at which one scattering channel's phase shift rises through an odd multiple of π/2, where that channel scatters as strongly as it can. It may be sharp or very broad, and is counted only if the shift goes on by at least 0.1π before it falls back. The shifts are found with the crystal's spectrum smoothed over about 0.2% of its highest frequency, so a resonance that needs a sharper feature of that spectrum, such as a flat band's edge, isn't counted. In 200 tests on coarser grids of frequencies and wavevectors, 96% gave the same result within 3%. In the others the lowest resonance moved by up to 60%, or was found on only one grid.", "The pure crystal was relaxed in each method, at 0 K and with no thermal expansion. HSE06's was relaxed in r²SCAN with the hybrid's change in the forces and stress added, as found in a supercell of 64 atoms.", "Its harmonic force constants come from moving each atom by ±0.02 Å, in r²SCAN in a supercell of 216 atoms. HSE06's and PBEsol's are those, plus the method's own difference from r²SCAN in 64 atoms. Each supercell has one k-point, away from Γ, and a cutoff of 420 eV. The dipoles' long-range part has VASP's Born charges in PBEsol, and the electronic permittivity in r²SCAN from our DFT code. It's multiplied by 1.01 in HSE06 and 0.92 in PBEsol, as fitted to their distant force constants.", "Its third- and fourth-order constants were fitted to the forces in small, randomly shaken supercells, in r²SCAN and in PBEsol. HSE06 has no fit of its own. It takes r²SCAN's, with the third order multiplied by 0.98, the ratio of the two methods' cubic forces in one shaken supercell.", "The conductivity is the lattice's alone, with three-phonon, four-phonon and natural isotope scattering, and is a mean over directions unless one is named. Relaxation times were summed over a mesh of 29,791 wavevectors, except in the three lowest branches, which our own script summed over 6,000 distinct ones that crowd towards Γ. There the three- and four-phonon rates are interpolated, with the three-phonon ones near Γ calculated on meshes two and four times as fine. For longer waves than were calculated, both are taken to fall as the square of the frequency. What the full solution of the Boltzmann equation adds to the relaxation times' result was taken from a mesh of 9,261 wavevectors, and the tunnelling between branches was added."], "known_error": "This method missed our pass mark against measurements at 300 K. For 11 impurities that give few free carriers, r²SCAN's added thermal resistivity is typically off by a factor of 1.6, either way, where the mark was 1.5. The worst three are off by 2.5 to 3, and the conductivity itself typically by 22%. Of 21 pairs of their samples that differ clearly, 15 are in the right order. A twelfth impurity gave no result. No oxide is in that check. It's much worse for dopants that give free carriers. For five in Si, 3C-SiC and GaN, the measured added resistivity is typically four times r²SCAN's, and can be far more, probably because the carriers' own scattering is left out. So these values aren't those of a crystal with that many free carriers. The change in the force constants is cut off beyond the nearest atoms, in every method alike. Against r²SCAN's own forces for a frozen sound wave, on ten dopants, that put the bonds' part of the scattering off by about 10% in the middle of the acoustic band, and by a typical factor of 1.5 (2.7 at worst) at the lowest frequencies tested, either way. Against published calculations of 12 defects, r²SCAN's added resistivity is within 40% for nine. For three shallow dopants it's about two to four times smaller than theirs, which we haven't explained."}, "results": {"r²SCAN": {"mean_conductivity_at_300_K_without_free_carriers_W_per_m_K": {"pure": 50.4, "1e17 per cm³": 50.3, "1e18 per cm³": 49.9, "1e19 per cm³": 46.6, "1e20 per cm³": 32.5, "1e21 per cm³": 14.1}, "defects_per_cm3_that_lower_it_by": {"a tenth": 1.4e+19, "half": 2.3e+20}, "with_1e20_defects_per_cm3": {"fall_at_300_K_percent": 36, "added_thermal_resistivity_at_300_K_m_K_per_kW": 11, "conductivity_at_300_K_with_part_of_the_scattering_W_per_m_K": {"the change of mass alone": 41.7, "the change of the bonds alone": 33.2}, "other_conductivities_W_per_m_K": {"at 200 K": {"pure": 81.8, "with_defects": 45.2}, "at 400 K": {"pure": 36.0, "with_defects": 25.7}, "at 600 K": {"pure": 22.3, "with_defects": 17.8}, "with boundaries that limit free paths to 20 nm, at 300 K": {"pure": 19.7, "with_defects": 14.3}, "with boundaries that limit free paths to 100 nm, at 300 K": {"pure": 32.9, "with_defects": 21.0}, "with boundaries that limit free paths to 1000 nm, at 300 K": {"pure": 44.2, "with_defects": 27.5}}, "below_which_half_of_the_heat_is_carried_by_relaxation_times_at_300_K": {"frequency_THz": {"pure": 6.9}, "free_path_nm": {"pure": 33}}, "mean_scattering_rates_of_phonons_at_300_K_per_ns": {"2 THz": {"by_the_defects": 0.89, "by_their_mass_alone": 0.62, "by_their_bonds_alone": 0.37, "in_the_pure_crystal": 55}, "3 THz": {"by_the_defects": 5.8, "by_their_mass_alone": 4.3, "by_their_bonds_alone": 2.8, "in_the_pure_crystal": 140}, "4 THz": {"by_the_defects": 37, "by_their_mass_alone": 24, "by_their_bonds_alone": 17, "in_the_pure_crystal": 300}, "6 THz": {"by_the_defects": 340, "by_their_mass_alone": 180, "by_their_bonds_alone": 440, "in_the_pure_crystal": 330}, "8 THz": {"by_the_defects": 200, "by_their_mass_alone": 33, "by_their_bonds_alone": 190, "in_the_pure_crystal": 370}, "12 THz": {"by_the_defects": 280, "by_their_mass_alone": 18, "by_their_bonds_alone": 280, "in_the_pure_crystal": 540}}}, "lowest_resonance": {"frequency_THz": 4.8}, "the_guest's_neighbours": [{"to": "6 Mg", "distance_Å": 2.29, "stretching_constant_eV_per_Å2": 10.9}], "O's_neighbours_in_the_pure_crystal": [{"to": "6 Mg", "distance_Å": 2.1, "stretching_constant_eV_per_Å2": 1.4}], "principal_stiffnesses_against_moving_that_atom_alone_eV_per_Å2": {"As": [26.0, 26.0, 26.0], "O in the pure crystal": [12.7, 12.7, 12.7]}}, "HSE06": {"mean_conductivity_at_300_K_without_free_carriers_W_per_m_K": {"pure": 51.2, "1e17 per cm³": 51.2, "1e18 per cm³": 50.8, "1e19 per cm³": 47.4, "1e20 per cm³": 32.9, "1e21 per cm³": 14.2}, "defects_per_cm3_that_lower_it_by": {"a tenth": 1.4e+19, "half": 2.2e+20}, "with_1e20_defects_per_cm3": {"fall_at_300_K_percent": 36, "added_thermal_resistivity_at_300_K_m_K_per_kW": 11, "conductivity_at_300_K_with_part_of_the_scattering_W_per_m_K": {"the change of mass alone": 42.5, "the change of the bonds alone": 33.8}, "other_conductivities_W_per_m_K": {"at 200 K": {"pure": 83.3, "with_defects": 45.7}, "at 400 K": {"pure": 36.7, "with_defects": 26.1}, "at 600 K": {"pure": 22.6, "with_defects": 18.0}, "with boundaries that limit free paths to 20 nm, at 300 K": {"pure": 19.8, "with_defects": 14.3}, "with boundaries that limit free paths to 100 nm, at 300 K": {"pure": 33.2, "with_defects": 21.1}, "with boundaries that limit free paths to 1000 nm, at 300 K": {"pure": 44.8, "with_defects": 27.7}}, "below_which_half_of_the_heat_is_carried_by_relaxation_times_at_300_K": {"frequency_THz": {"pure": 6.8}, "free_path_nm": {"pure": 34}}, "mean_scattering_rates_of_phonons_at_300_K_per_ns": {"2 THz": {"by_the_defects": 0.98, "by_their_mass_alone": 0.63, "by_their_bonds_alone": 0.42, "in_the_pure_crystal": 53}, "3 THz": {"by_the_defects": 6.5, "by_their_mass_alone": 4.4, "by_their_bonds_alone": 3.3, "in_the_pure_crystal": 130}, "4 THz": {"by_the_defects": 50, "by_their_mass_alone": 24, "by_their_bonds_alone": 22, "in_the_pure_crystal": 290}, "6 THz": {"by_the_defects": 360, "by_their_mass_alone": 180, "by_their_bonds_alone": 440, "in_the_pure_crystal": 330}, "8 THz": {"by_the_defects": 190, "by_their_mass_alone": 32, "by_their_bonds_alone": 190, "in_the_pure_crystal": 370}, "12 THz": {"by_the_defects": 280, "by_their_mass_alone": 19, "by_their_bonds_alone": 280, "in_the_pure_crystal": 540}}}, "lowest_resonance": {"frequency_THz": 4.6}, "the_guest's_neighbours": [{"to": "6 Mg", "distance_Å": 2.27, "stretching_constant_eV_per_Å2": 11.5}], "O's_neighbours_in_the_pure_crystal": [{"to": "6 Mg", "distance_Å": 2.1, "stretching_constant_eV_per_Å2": 1.3}], "principal_stiffnesses_against_moving_that_atom_alone_eV_per_Å2": {"As": [25.7, 25.7, 25.7], "O in the pure crystal": [12.8, 12.8, 12.8]}}, "PBEsol": {"mean_conductivity_at_300_K_without_free_carriers_W_per_m_K": {"pure": 50.5, "1e17 per cm³": 50.5, "1e18 per cm³": 50.1, "1e19 per cm³": 46.6, "1e20 per cm³": 31.8, "1e21 per cm³": 13.3}, "defects_per_cm3_that_lower_it_by": {"a tenth": 1.4e+19, "half": 2e+20}, "with_1e20_defects_per_cm3": {"fall_at_300_K_percent": 37, "added_thermal_resistivity_at_300_K_m_K_per_kW": 12, "conductivity_at_300_K_with_part_of_the_scattering_W_per_m_K": {"the change of mass alone": 41.9, "the change of the bonds alone": 32.7}, "other_conductivities_W_per_m_K": {"at 200 K": {"pure": 81.1, "with_defects": 43.5}, "at 400 K": {"pure": 36.2, "with_defects": 25.3}, "at 600 K": {"pure": 22.3, "with_defects": 17.6}, "with boundaries that limit free paths to 20 nm, at 300 K": {"pure": 20.0, "with_defects": 14.4}, "with boundaries that limit free paths to 100 nm, at 300 K": {"pure": 33.5, "with_defects": 21.0}, "with boundaries that limit free paths to 1000 nm, at 300 K": {"pure": 44.8, "with_defects": 27.2}}, "below_which_half_of_the_heat_is_carried_by_relaxation_times_at_300_K": {"frequency_THz": {"pure": 6.9}, "free_path_nm": {"pure": 30}}, "mean_scattering_rates_of_phonons_at_300_K_per_ns": {"2 THz": {"by_the_defects": 1.1, "by_their_mass_alone": 0.7, "by_their_bonds_alone": 0.49, "in_the_pure_crystal": 55}, "3 THz": {"by_the_defects": 7.5, "by_their_mass_alone": 5.1, "by_their_bonds_alone": 3.7, "in_the_pure_crystal": 150}, "4 THz": {"by_the_defects": 86, "by_their_mass_alone": 30, "by_their_bonds_alone": 25, "in_the_pure_crystal": 290}, "6 THz": {"by_the_defects": 350, "by_their_mass_alone": 160, "by_their_bonds_alone": 410, "in_the_pure_crystal": 310}, "8 THz": {"by_the_defects": 180, "by_their_mass_alone": 27, "by_their_bonds_alone": 170, "in_the_pure_crystal": 350}, "12 THz": {"by_the_defects": 280, "by_their_mass_alone": 20, "by_their_bonds_alone": 280, "in_the_pure_crystal": 550}}}, "lowest_resonance": {"frequency_THz": 4.5}, "the_guest's_neighbours": [{"to": "6 Mg", "distance_Å": 2.28, "stretching_constant_eV_per_Å2": 11.2}], "O's_neighbours_in_the_pure_crystal": [{"to": "6 Mg", "distance_Å": 2.1, "stretching_constant_eV_per_Å2": 1.3}], "principal_stiffnesses_against_moving_that_atom_alone_eV_per_Å2": {"As": [24.2, 24.2, 24.2], "O in the pure crystal": [11.9, 11.9, 11.9]}}}, "agreement": "At 300 K, 1e20 of these defects per cm³ lower the mean conductivity by 36% in r²SCAN, 36% in HSE06 and 37% in PBEsol. So the methods agree closely on the added resistivity, whose largest value is 1.07 times the smallest. Beside that of the O that it replaces, the guest's mean stiffness is 104% higher in r²SCAN, 101% higher in HSE06 and 104% higher in PBEsol. In every method the change of the bonds alone scatters more than that of mass. The lowest resonance is at 4.8 THz in r²SCAN, 4.6 THz in HSE06 and 4.5 THz in PBEsol.", "structure": {"host": {"cell_in_Å": {"r²SCAN": {"a": 4.193}, "HSE06": {"a": 4.197}, "PBEsol": {"a": 4.208}}, "sites_in_r²SCAN": [["Mg", "4a", 0.0, 0.0, 0.0], ["O", "4b", 0.5, 0.5, 0.5]], "starting_structure": "a measured one from the Crystallography Open Database"}, "the_guest's_place_in_r²SCAN_as_fractions_of_the_cell": [0.5, 0.5, 0.5], "nearby_atoms_in_r²SCAN_in_Å_from_the_guest_with_x_along_a_and_y_in_the_plane_of_a_and_b": [["As", 0.0, 0.0, 0.0], ["Mg", 0.0, 0.0, -2.29], ["Mg", 0.0, -2.29, 0.0], ["Mg", 2.29, 0.0, 0.0], ["Mg", 0.0, 0.0, 2.29], ["Mg", -2.29, 0.0, 0.0], ["Mg", 0.0, 2.29, 0.0], ["O", 2.19, 2.19, 0.0], ["O", -2.19, -2.19, 0.0], ["O", -2.19, 0.0, -2.19], ["O", 0.0, 2.19, -2.19], ["O", 2.19, 0.0, 2.19], ["O", 0.0, -2.19, 2.19], ["O", 2.19, -2.19, 0.0], ["O", 0.0, -2.19, -2.19], ["O", 2.19, 0.0, -2.19], ["O", -2.19, 2.19, 0.0], ["O", -2.19, 0.0, 2.19], ["O", 0.0, 2.19, 2.19]]}, "notes": {"on all the methods": ["These values are for this defect alone, spread at random, with no clusters or precipitates. The higher concentrations may be far more than the crystal can dissolve.", "A charged defect comes with free carriers or with other defects that balance its charge, and their own scattering is left out, as is any heat that carriers conduct. For a shallow dopant, the free carriers can scatter more than the dopant does.", "The charge's pull on the ions is included only within the supercell. In 16 tests in r²SCAN, carrying it on to 11 Å by Coulomb's law typically raised the added resistivity by about 10% (from −4 to +21%), so it's probably a little low here, unless other charges screen that pull. The rates at the lowest frequencies typically rose by half, and at most nearly threefold, while some others fell. In 56 more tests it moved the lowest resonance by over 10% in about a tenth, and at most by a factor of two.", "Spin–orbit coupling is left out.", "In r²SCAN, the added resistivity at 1e20 per cm³ changes by 0.87% without the finest mesh of wavevectors, by relaxation times, and by 6.9% if the second neighbours' own force constants come from the strain alone.", "The pure crystal's own force constants and scattering rates were calculated once beforehand, in 138 core-hours, which the runs below leave out.", "VASP prints its BRMIX warning once in a charged cell's first, rough run, since that starts from neutral atoms' density. That one is harmless."]}, "run_times": ["r²SCAN relaxation in VASP, 2 runs (64 to 216 atoms): 343 to 1,212 s each on 32 vCPUs (AMD EPYC, Intel Xeon).", "r²SCAN relaxation in VASP (64 atoms): 52 s on 16 vCPUs (AMD EPYC).", "r²SCAN force constants in VASP (64 atoms): 400 s on 16 vCPUs (Intel Xeon).", "the change in the force constants, and the supercell's stability, 4 runs: 1 to 2 s each on 4 vCPUs (AMD EPYC).", "r²SCAN force constants in VASP (216 atoms): 1,962 s on 32 vCPUs (AMD EPYC).", "the T-matrix, and the Boltzmann equation in phono3py, 3 runs: 337 to 461 s each on 16 vCPUs (AMD EPYC, Intel Xeon).", "the scattering's phase shifts, for any resonances, 3 runs: 57 to 92 s each on 16 vCPUs (AMD EPYC).", "HSE06 relaxation in VASP (64 atoms): 113 s on 16 vCPUs (Intel Xeon).", "HSE06 force constants in VASP (64 atoms): 654 s on 16 vCPUs (AMD EPYC).", "PBEsol relaxation in VASP (64 atoms): 40 s on 16 vCPUs (AMD EPYC).", "PBEsol force constants in VASP (64 atoms): 128 s on 16 vCPUs (Intel Xeon)."]}